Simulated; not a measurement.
{"material": "amorphous As₄₅Te₅₅", "family": "infrared chalcogenide glasses", "design": {"base": "Te", "second": "As", "second_percent": 45, "third": null, "third_percent": 0, "fourth": null, "fourth_percent": 0}, "nominal_atomic_percent": {"As": 45.0, "Te": 55.0}, "method": "One cell of this glass. A learned potential (a NEP) made a melt of about 100 atoms at 1400 K. The DFT code then cooled it on r²SCAN+rVV10's own forces, from 1200 to 300 K at 14 K/ps under 0.3 GPa, at Γ, with large-core PAW datasets, a cutoff of 300 eV, a smearing of 0.15 eV, steps of 12 fs and a loose convergence of the electrons. It then relaxed the atoms and the volume at 0 K, with its usual datasets. One cell's values scatter about the glass's. The load was chosen to bring six trial glasses near their measured densities when a learned potential cooled them. So fast a quench leaves more disorder than a real glass has, and the composition may really crystallise or unmix. The DFT code calculated the cells in r²SCAN+rVV10 at Γ, without spin. A cell counts as relaxed if no force is over 0.15 eV/Å. A learned potential proposes how the ions follow a strain or a field, and directions in which it slides are pinned. That can leave one cell's modulus a fifth too high. The moduli are Voigt's averages, an upper bound. Neighbours are counted within 0.4 Å of the sum of their covalent radii but not across four-membered rings, and their means are over the atoms. The mean bond length averages each kind of bond's median. The formation energy is from the elements' crystals, in the same build and at the same cutoff but on their own k-meshes, with no correction. The electrons' responses are plain r²SCAN's. ε∞ and the Born charges are by perturbation theory, on a shifted 2×2×2 mesh. The spectrum is the DFT code's, of independent electrons on a 2×2×2 mesh, with the empty bands raised by HSE06's shift. Tauc's line is fitted where α is 100,000 to 400,000 per cm. The index is at 1550 nm, from that spectrum alone. The index leaves out the defects' absorption, below the Tauc gap or under 0.25 eV in r²SCAN. From that cut up to the foot of the range of Tauc's fit, or to 0.2 eV above the cut if that is higher, ε₂ is capped by a curve of Tauc's form, (1 − cut/E)², which is scaled to meet the spectrum there, so that ε₂ falls to zero with no step. That shape is a choice. The cut, and the share of ε₂ that the cap keeps, are the whole glass's. A nearly gapless cell's index can be a fifth from the others'. In plain r²SCAN this cell's gap is 0.58 eV at Γ, but 0.46 eV on the spectrum's mesh, so a gap at Γ overstates its band gap.", "check_against_measurements": "None of these values has been checked against measurements.", "atoms_in_the_cell": {"As": 46, "Te": 56}, "density_g_per_cm3": 5.232, "youngs_modulus_gpa": null, "mean_coordination": 2.471, "mean_bond_length_angstrom": 2.626, "formation_energy_ev_per_atom": 0.123, "static_dielectric_constant": 19.198, "refractive_index": 4.025, "tauc_gap_ev": 0.708, "bulk_modulus_gpa": null, "shear_modulus_gpa": null, "electronic_dielectric_constant": 14.915, "hse06_gap_between_levels_at_gamma_ev": 0.824, "failures": [], "structure_relaxed_by_dft": {"cubic_cell_side_angstrom": 14.98, "positions_angstrom": {"As": [[6.892, 4.076, 1.333], [9.949, 11.621, 11.687], [4.337, 12.789, 13.594], [9.851, 4.782, 13.248], [13.939, 4.976, 9.845], [13.209, 4.348, 12.167], [13.537, 12.518, 1.386], [11.401, 4.164, 5.098], [6.327, 6.395, 2.127], [3.191, 12.221, 0.693], [11.152, 9.383, 14.259], [10.737, 12.58, 13.854], [9.871, 8.508, 4.24], [0.393, 9.138, 0.397], [2.393, 8.434, 5.664], [13.397, 9.997, 1.685], [8.445, 14.3, 7.799], [8.012, 8.481, 7.118], [2.373, 0.833, 9.547], [8.811, 11.875, 8.026], [14.356, 7.702, 13.566], [0.525, 13.189, 2.774], [9.224, 9.471, 12.689], [12.121, 7.093, 14.398], [11.564, 1.354, 1.593], [3.506, 3.074, 9.326], [1.393, 5.091, 4.697], [0.126, 5.296, 13.535], [5.33, 7.422, 0.101], [11.556, 6.203, 12.16], [1.95, 1.313, 3.517], [0.685, 9.508, 7.162], [11.194, 14.892, 12.965], [3.949, 11.747, 6.565], [10.389, 4.652, 2.885], [3.577, 3.898, 11.647], [8.257, 2.922, 6.641], [14.592, 0.419, 3.606], [8.548, 3.417, 11.675], [2.245, 11.47, 13.5], [8.028, 6.441, 13.402], [14.336, 2.648, 6.612], [12.013, 3.773, 1.174], [7.211, 4.542, 9.847], [3.7, 13.905, 5.345], [1.454, 8.407, 9.24]], "Te": [[10.359, 2.686, 9.903], [5.054, 0.376, 7.1], [3.942, 5.517, 4.155], [7.662, 0.08, 4.284], [2.958, 6.295, 0.228], [1.657, 5.696, 11.435], [4.865, 2.329, 1.383], [10.426, 1.753, 5.68], [8.68, 6.876, 0.966], [1.485, 11.971, 7.517], [10.815, 13.322, 7.165], [9.473, 7.933, 10.543], [1.542, 7.599, 2.209], [12.158, 13.08, 3.542], [12.844, 10.775, 8.95], [5.832, 0.906, 14.208], [14.331, 9.597, 4.076], [6.434, 2.604, 4.685], [9.224, 10.013, 2.135], [0.069, 13.576, 11.777], [14.191, 9.005, 10.574], [7.444, 12.424, 11.334], [2.948, 9.046, 12.759], [1.739, 0.813, 12.095], [12.626, 14.431, 10.817], [14.292, 0.0, 6.194], [9.522, 12.679, 2.835], [14.638, 2.5, 9.222], [4.222, 8.123, 7.513], [13.969, 4.09, 2.925], [11.72, 10.015, 5.396], [1.923, 2.75, 5.801], [5.149, 5.91, 10.859], [4.373, 14.029, 9.451], [11.051, 8.889, 7.923], [3.335, 10.508, 4.361], [8.538, 14.782, 10.426], [6.212, 4.579, 13.824], [11.773, 6.87, 3.35], [7.775, 14.198, 0.261], [3.016, 10.291, 10.259], [0.263, 6.052, 6.804], [13.137, 0.67, 14.527], [5.935, 2.205, 9.894], [11.482, 4.943, 8.814], [6.972, 8.793, 9.514], [12.839, 11.103, 13.138], [5.182, 9.722, 1.377], [1.259, 3.102, 1.696], [9.197, 1.664, 0.529], [7.553, 10.786, 5.982], [5.494, 13.637, 3.387], [9.18, 5.317, 6.021], [6.133, 6.944, 5.881], [1.713, 14.399, 0.749], [6.311, 11.117, 14.225]]}}, "notes_on_the_results": {"why_null": "Values of youngs_modulus_gpa, bulk_modulus_gpa and shear_modulus_gpa that aren't known to be sound are left out."}, "run_times": ["melt and quench on a learned NEP in LAMMPS, and an anneal on PET-MAD-S 1.6, of which only 4 hot melts are used here, 6 runs (98 to 102 atoms): 725 to 747 s each on 4 vCPUs (Intel Xeon).", "r²SCAN+rVV10 dynamics in the DFT code, for one of a quench's four stages, 16 runs (98 to 102 atoms): 152 to 205 s each on one H100.", "r²SCAN+rVV10 relaxation, 4 runs (98 to 102 atoms): 85 to 304 s each on 8 vCPUs (AMD EPYC, Intel Xeon).", "r²SCAN optical spectrum and HSE06 levels in the DFT code, 4 runs (98 to 102 atoms): 131 to 187 s each on 16 vCPUs (AMD EPYC).", "r²SCAN+rVV10 elastic constants in the DFT code, with the ions' moves proposed by the learned potential PET-MAD-S 1.6, 4 runs (98 to 102 atoms): 182 to 337 s each on 16 vCPUs (AMD EPYC, Intel Xeon).", "r²SCAN response to a field in the DFT code, 3 runs (98 to 102 atoms): 24 to 36 s each on one H100.", "r²SCAN+rVV10 force constants in the DFT code, along moves proposed by the learned potential PET-MAD-S 1.6, 3 runs (98 to 102 atoms): 164 to 203 s each on 16 vCPUs (AMD EPYC, Intel Xeon)."]}